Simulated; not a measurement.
{"formula": "Cr2MnGaN", "space_group": "Pmm2", "property": "magnetic moments under pressure", "method": {"name": "r²SCAN, from cells of slightly less and more volume with the shape and atoms relaxed, at 0 K", "program": "dft", "known_error": "In our tests of r²SCAN on three strongly magnetic metals, the net moment's fall with pressure was within 12% of the measured one in two of them, but three times too small in YFe₂, and in 29 crystals whose d ln m/d ln V was 1 or more, another meta-GGA found no magnetic order in half, and typically differed by a factor of two in the rest."}, "notes": ["r²SCAN can give V, Cr or Mn moments that are too large, or that the real metal lacks, and may then make it far too soft. In one test, on ten metals in which a third or more of the atoms were of those elements and had at least 1 μB, three bulk moduli were 24 to 43% below the measured ones, and the rest within 18%.", "The remaining notes are on the crystal's structure and ground state.", "A non-collinear magnetic order, of which none was calculated, may be lower.", "r²SCAN can give a metal moments that are too large, or that the real one lacks, and can choose the wrong order.", "r²SCAN puts the magnetic metals Cr, Fe and Co too low in energy beside many of their compounds, so this crystal's energy above the hull may be too high."], "values": {"log_moment_slope_with_log_volume": 1.17, "hydrostatic_bulk_modulus_GPa": 109}, "structure": {"cell": {"a": 3.953, "b": 4.005, "c": 3.957}, "sites": [["Cr", "1a", 0, 0, 0], ["Cr", "1b", 0, 0.5, 0.4509], ["Mn", "1c", 0.5, 0, 0.537], ["Ga", "1d", 0.5, 0.5, 0.9971], ["N", "1a", 0, 0, 0.5014]], "relaxed_in": "r²SCAN", "starting_structure": "a calculated one from the Alexandria database"}, "ground_state": {"method": "r²SCAN", "program": "dft", "energy_above_hull_meV_per_atom": 73, "magnetic_order": "antiferromagnetic"}, "notes_on_the_results": {"notes": ["With 2% less and more volume (steps of 0.02 in ln V), and the shape and atoms relaxed, in the same magnetic order, the pressure changes by +2.28 and −2.08 GPa, which is a bulk modulus of 109 GPa. Each 1% of volume changes a by 0.35%, b by 0.37% and c by 0.28%.", "The integral of the spin density's size, which is 2.00 μB per atom, changes by −2.38% when squeezed and by +2.29% when stretched, so d ln m/d ln V is 1.17.", "The remaining notes are on the crystal's structure and ground state.", "The crystal's relaxation began in space group P4/mmm with 5 atoms in the primitive cell, and didn't keep that symmetry."]}, "run_times": {"this_property": ["r²SCAN relaxation in a fixed cell, 6 runs (10 atoms, 700 k-points, spin-polarised): from 25 s (2 steps) to 45 s (4 steps) on 16 vCPUs (AMD EPYC), summing to 3.7 min."]}}